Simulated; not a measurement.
{"formula": "K2NbBr4F2", "space_group": "C2/m", "property": "Bader charges", "method": {"name": "r²SCAN+rVV10, with Bader's analysis of the density", "program": "our DFT code", "known_error": "In our tests on over 100 crystals, our DFT code's and VASP's mean charges of an element differed by 0.01 e in the median, and by about 0.3 e at most, in perchlorates, where our DFT code's match a calculation with all the electrons."}, "notes": ["A Bader charge is not an oxidation state: in a salt it's usually smaller, and in an alloy it also counts how the atoms share the space.", "Our own script averages the atoms' charges, and gives any maximum of the density on a bond between two like atoms of a non-metal or metalloid to those atoms.", "The remaining notes are on the crystal's structure and ground state.", "Without a U, the gap in r²SCAN+rVV10 of a compound with moments on an open d shell can be several times too narrow.", "r²SCAN+rVV10 can choose the wrong magnetic order, or give one to a crystal that really has none."], "structure": {"cell": {"a": 8.776, "b": 10.422, "c": 6.737, "beta": 128.71}, "sites": [["K", "4g", 0, 0.2157, 0], ["Nb", "2c", 0, 0, 0.5], ["Br", "4h", 0, 0.2509, 0.5], ["Br", "4i", 0.2863, 0, 0.9885], ["F", "4i", 0.1717, 0, 0.4176]], "relaxed_in": "r²SCAN+rVV10", "starting_structure": "a calculated one, made by putting other elements into a structure from the Materials Project or the Crystallography Open Database and relaxing it with the learned potential PET-OMat"}, "values": {"mean_charges_e": {"K": 0.87, "Nb": 2.27, "Br": -0.65, "F": -0.71}, "mean_basin_volumes_Å3": {"K": 21.5, "Nb": 12.2, "Br": 37.5, "F": 17.4}}, "ground_state": {"method": "r²SCAN+rVV10", "program": "our DFT code", "energy_above_hull_meV_per_atom": 0, "magnetic_order": "antiferromagnetic"}, "run_times": {"this_property": ["Our DFT code, r²SCAN+rVV10 single point with Bader charges (18 atoms, 96 k-points, spin-polarised): 49 s on 16 vCPUs (Intel Xeon)."]}}